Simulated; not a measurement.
{"formula": "MgZn13", "space_group": "Fm-3c", "property": "electric field gradients and quadrupole couplings", "method": {"name": "r²SCAN", "program": "dft", "known_error": "In our tests on 74 crystals, 83 quadrupole couplings of various elements lay typically 10% from the measured ones, and within 25% four times in five, though small ones can be far off."}, "notes": ["The gradients are for atoms at rest. Vzz is the tensor's principal value of largest size. A coupling is the size of eQVzz/h, for the isotope's tabulated quadrupole moment Q (Stone, IAEA, INDC(NDS)-0833, 2021). A site's number counts its element's sites in the structure's order."], "structure": {"cell": {"a": 12.011}, "sites": [["Mg", "8a", 0.25, 0.25, 0.25], ["Zn", "8b", 0, 0, 0], ["Zn", "96i", 0, 0.1197, 0.1805]], "relaxed_in": "r²SCAN", "starting_structure": "a guess, made by putting other elements into another crystal's structure, and relaxing or resizing it with learned potentials"}, "values": {"sites": {"Mg": {"Vzz_1e21_V_per_m2": 0.0}, "Zn1": {"Vzz_1e21_V_per_m2": 0.0}, "Zn2": {"Vzz_1e21_V_per_m2": -3.12, "asymmetry": 0.12, "Vzz_axis": "at 34° to its shortest bond (to Zn)", "isotope": "67Zn", "quadrupole_coupling_size_MHz": 9.2, "highest_NQR_line_MHz": 2.75}}}, "ground_state": {"method": "r²SCAN", "program": "dft", "energy_above_hull_meV_per_atom": 29, "magnetic_order": "none"}, "run_times": {"this_property": ["r²SCAN single point with electric field gradients (28 atoms, 6×6×6 k-mesh): 11 s on 16 vCPUs (Intel Xeon).", "r²SCAN single point with electric field gradients (28 atoms, 5×5×5 k-mesh): 27 s on 4 vCPUs (Intel Xeon).", "Together these used 4.7 vCPU-minutes."]}}